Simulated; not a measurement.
{"step": "CH3CH2I* → CH2CH2I* + H*", "covered_by": "Cl*, 6 in the cell, or 6.0 a nm²", "face": "Rh(111)", "about": "Part of a network of reactions for the thermal atomic layer deposition of Rh on itself. The slab was cut from the crystal at rev-vdW-DF2's lattice (a = 3.811 Å), and is 6.6 Å thick, with its lowest 50% of atoms held. In rev-vdW-DF2's tests of this slab with Cl, CO and an adatom, a finer k-mesh than the energies' moved an energy of adsorption by up to 0.01 eV (0.6%), a wider cell (where the site was the same) by 0.04 eV (2.1%), and more held layers by 0.06 eV (3.0%), where the percentages are of those energies' mean size. The clean slab has no moment in rev-vdW-DF2, but r²SCAN+rVV10 has a magnetic state that is 3 meV an atom lower, which isn't used.", "method": "Plane-wave PAW DFT in our DFT code. rev-vdW-DF2 made the structures and vibrations, from starts that learned potentials proposed, and r²SCAN+rVV10, optB88-vdW and RPBE are single points on those structures. optB88-vdW is close kin to rev-vdW-DF2, so their agreement shows little. RPBE has no dispersion, so it binds large fragments too weakly, to the slab and to each other. A star marks what is adsorbed. Energies are electronic, with no zero-point energy unless they say so. PET-MAD ran with D3 dispersion. The slab is Rh64, with its lowest 32 atoms held, in a cell of 1.01 nm² by 25 Å, with a dipole correction. Its k-mesh is 2×2 shifted for structures and 3×3 shifted for energies, which are extrapolated from a Gaussian smearing of 0.2 eV. Each energy had a search for lower electronic states. rev-vdW-DF2's also tested for a magnet, and the other methods have spin only where it found one. In a bond or a structure the slab's atoms are marked (s) and the layer's (l), and z is from the slab's highest atom under the layer alone. Atoms count as bonded within 1.22 times the sum of their covalent radii plus 0.1 Å, and hollows of different stacking aren't told apart. Wavenumbers are with the slab held still, so by the reduced mass the stretch of a bond to one of its atoms is too low, by up to about half where that atom is much the lighter. The layer is held still too, so the stretch of a heavy atom's bond to one of its light atoms can be several times too low. The layer's copies are spectators, and whatever the equation names is added to them. Every structure has that same count, which stay whole on the slab but are arranged anew, and its energy is taken against the layer alone, as its own search arranged it, which needn't be the lowest way. What is added can squeeze the spectators into the rest of a small cell, which can cost more than on a wide face at this coverage. Only a metal atom that is added, bare or in a complex, may bond to spectators, and not if one of its ligands is their like. Any other bond to one counts as another species, and so as another step. Whether such a layer would form, or last at a process's temperature, isn't tested here. Each reactant and product is at its lowest found, in a cell of its own with the whole layer.", "the_layer_alone_in_rev-vdW-DF2": {"copies_by_their_bonds": {"Cl to 3 Rh": 4, "Cl to 2 Rh": 2}}, "search": "The learned potential PET-MAD began 18 scans and 40 guesses with the bonds half made, tried tops in 64 further arrangements of the spectators, and refined the lowest. DFT tried 3 of its lowest paths, and a lower one may exist. Moves between sites, of the spectators too, are taken to be faster than the step.", "known_errors": ["Against 15 barriers of small molecules on Ru, Rh, Ir and NiAl, derived from measurements (three are those of functionals that match molecular beams, one of them RPBE), the mean absolute error was 0.41 eV (46% of the mean size) in rev-vdW-DF2, 0.50 (55%) in r²SCAN+rVV10, 0.35 (39%) in optB88-vdW and 0.16 (18%) in RPBE. On average rev-vdW-DF2 put the 7 from the gas 0.56 eV (77%) too low, the 5 splittings on the surface 0.29 eV (31%) too low and the 3 recombinations 0.28 eV (22%) too high. In rev-vdW-DF2, 29 differences between them of over 0.2 eV (0.87 on average) were 58% off, and 86% had the right sign. So rev-vdW-DF2 missed our pass mark (0.2 eV and 25%, with differences under 50% off and 85% right in sign). RPBE met it. Trends between faces are barely tested. No measured case had a halogen, a precursor or a large ligand, or was on Mo or a silicide.", "That check is of clean faces. Among spectators only two values were checked, water's binding among O on Ru and CO's barrier to burning among O on Rh (with 0.44 of a layer, against the measured 0.5), and the mean absolute error was 0.18 eV (20% of the mean size) in rev-vdW-DF2, 0.33 (37%) in r²SCAN+rVV10, 0.18 (21%) in optB88-vdW and 0.27 (30%) in RPBE. These are too few for a pass.", "A lower arrangement may exist. A fragment that is no step's reactant has seldom had such a start.", "Of 161 random states and tops on covered faces, a search twice as long from another seed found one lower by over 0.1 eV for 29 (18%), by 1.12 eV at most, and only a higher one for 25. It found one for 1 of the 2 that had none.", "In 14 random cases with no spin in the narrower cells, VASP's r²SCAN+rVV10 gave the saddles' heights over their two ends within 0.008 eV of this program's on average (1.0% of their mean size), and 0.04 eV at worst."], "outcome": "The top is a saddle that was converged on DFT's forces, with a negative curvature along its mode. DFT relaxations from its two sides gave the structures before and after it. Those could stop at 0.05 eV/Å, so either may be a shelf and no true minimum.", "top_above_the_reactants_eV": {"covered": {"rev-vdW-DF2": 1.15, "r²SCAN+rVV10": 1.14, "optB88-vdW": 1.25, "RPBE": 1.69, "range": "0.55 eV, 42% of their mean size (0.11 eV without RPBE)"}, "clean": {"rev-vdW-DF2": 0.19, "r²SCAN+rVV10": 0.21, "optB88-vdW": 0.2, "RPBE": 0.26}}, "top_above_the_free_molecule_eV": {"covered": {"rev-vdW-DF2": 0.13, "r²SCAN+rVV10": -0.08, "optB88-vdW": 0.13, "RPBE": 1.72, "range": "1.80 eV, 350% of their mean size (0.21 eV without RPBE)", "signs": "differ"}, "clean": {"rev-vdW-DF2": -1.15, "r²SCAN+rVV10": -1.36, "optB88-vdW": -1.12, "RPBE": -0.06}}, "top_above_the_products_eV": {"covered": {"rev-vdW-DF2": 0.54, "r²SCAN+rVV10": 0.58, "optB88-vdW": 0.55, "RPBE": 0.5, "range": "0.08 eV, 15% of their mean size (0.04 eV without RPBE)"}}, "reaction_energy_eV": {"covered": {"rev-vdW-DF2": 0.61, "r²SCAN+rVV10": 0.56, "optB88-vdW": 0.7, "RPBE": 1.19, "range": "0.63 eV, 82% of their mean size (0.14 eV without RPBE)", "signs": "agree"}}, "rise_of_the_top_from_the_clean_face_eV": {"rev-vdW-DF2": 1.28, "r²SCAN+rVV10": 1.28, "optB88-vdW": 1.25, "RPBE": 1.78, "range": "0.53 eV, 38% of their mean size (0.03 eV without RPBE)", "signs": "agree"}, "rates": {"about": "By transition-state theory, at kT/h over the highest in free energy of the top and the two sides, with no tunnelling, diffusion or count of equivalent paths. Where two fragments meet, a constant is per site, and is to be multiplied by both coverages. The adsorbate's atoms vibrate harmonically on a rigid slab, with imaginary modes and those under 50 cm⁻¹ raised to that, which understates the entropy of what is loosely bound. They leave out the layer's own vibrations and the entropy of its arrangements.", "°C": [200, 300, 400], "forward": {"rev-vdW-DF2_zero_point_change_to_the_top_eV": -0.16, "rev-vdW-DF2_prefactor_over_the_top_at_300_°C_per_s": "5.6e+11", "log10_rate_constant_per_s": {"rev-vdW-DF2": [1.1, 3.0, 4.3], "r²SCAN+rVV10": [1.2, 3.1, 4.4], "optB88-vdW": [0.1, 2.1, 3.6], "RPBE": [-4.5, -1.7, 0.3], "range": [5.7, 4.8, 4.1], "range_without_RPBE": [1.1, 1.0, 0.8]}}, "backward": {"rev-vdW-DF2_zero_point_change_to_the_top_eV": -0.03, "rev-vdW-DF2_prefactor_over_the_top_at_300_°C_per_s": "1.7e+13", "log10_rate_constant_per_s": {"rev-vdW-DF2": [7.7, 8.8, 9.5], "r²SCAN+rVV10": [7.3, 8.4, 9.2], "optB88-vdW": [7.6, 8.7, 9.4], "RPBE": [8.2, 9.1, 9.8], "range": [0.9, 0.7, 0.6], "range_without_RPBE": [0.4, 0.4, 0.3]}}, "from_the_gas": {"about": "Of an ideal gas that is trapped at every collision, and then either leaves or takes this step, on 15 sites a nm². It assumes a free way to where the path begins, which may be a ready hole in the layer, so the real chance may be orders of magnitude lower.", "collisions_per_site_and_s_at_10_Pa": [6500.0, 5900.0, 5400.0], "log10_chance_per_collision_if_the_way_in_is_free": {"rev-vdW-DF2": [-5.2, -5.1, -4.9], "r²SCAN+rVV10": [-3.0, -3.2, -3.3], "optB88-vdW": [-5.2, -5.1, -4.9], "RPBE": [-22.2, -19.1, -16.8], "range": [19.2, 15.9, 13.5], "range_without_RPBE": [2.2, 1.9, 1.6]}}}, "in_rev-vdW-DF2": {"apart": {"CH3CH2I*": "I to 1 Rh", "CH2CH2I*": "C to 1 Rh; I to 1 Rh", "H*": "H to 3 Rh"}, "along_the_path": {"before": {"eV_against_the_top_on_the_structures_mesh": -0.91, "parting_C1–H2_Å": 1.1, "bonded": "I to 1 Rh"}, "top": {"eV_against_the_top_on_the_structures_mesh": 0.0, "parting_C1–H2_Å": 1.59, "bonded": "C to 1 Rh; H to 2 Rh; I to 1 Rh"}, "after": {"eV_against_the_top_on_the_structures_mesh": -0.27, "parting_C1–H2_Å": 2.26, "bonded": "C to 1 Rh; H to 3 Rh; I to 1 Rh"}}, "at_the_top": {"bonds_to_the_slab_Å": {"C1–Rh(s)": [2.24], "H2–Rh(s)": [1.65, 1.94], "I8–Rh(s)": [2.65]}, "own_bonds_Å": {"C1–H3": 1.09, "C1–H4": 1.1, "C1–C5": 1.5, "C5–H6": 1.09, "C5–H7": 1.1, "C5–I8": 2.18}, "bader_charge_e": 0.26, "bader_charges_e": {"C1": -0.12, "H2": 0.03, "H3": 0.08, "H4": 0.05, "C5": -0.14, "H6": 0.07, "H7": 0.05, "I8": 0.25}, "work_function_eV": {"the_layer_alone": 5.45, "with_it": 4.91}, "wavenumbers_cm-1": "773i 54 74 101 162 208 287 313 419 466 740 783 996 1017 1109 1160 1193 1369 1399 1705 2927 2959 3035 3059", "to_the_nearest_spectators_Å": ["H3–Cl(l) 2.46", "H2–Cl(l) 2.73", "I8–Cl(l) 3.31"], "structure_Å": "C1 0.00 0.00 2.35; H2 0.62 0.94 1.22; H3 -0.92 -0.59 2.40; H4 -0.25 0.99 2.76; C5 1.11 -0.60 3.16; H6 2.10 -0.16 2.99; H7 0.88 -0.60 4.23; I8 1.32 -2.72 2.67; Rh(s) 0.13 -0.19 0.12; Rh(s) 1.51 2.17 0.02; Rh(s) 1.48 -2.52 0.04; Cl(l) -3.23 0.25 2.18; Cl(l) 2.83 2.32 2.01; Cl(l) 0.77 -5.91 2.00"}}, "doubts": ["The barrier to getting through the layer from the gas has no estimate here, and may be what limits this step."], "run_times": ["a search for a fragment's layers with the learned potential PET-MAD (80 atoms): 1,320 s on 16 vCPUs (AMD EPYC).", "anneals by molecular dynamics, and relaxations with a learned potential, and not DFT (70 atoms): 82 s on one shared H100.", "relaxations with a learned potential, and not DFT (70 atoms): 1 s on one shared H100.", "rev-vdW-DF2 relaxation of a slab in our DFT code, 4 runs (70 atoms): 43 to 54 s each on 16 vCPUs (AMD EPYC).", "rev-vdW-DF2 single point on a slab in our DFT code, with a search for lower electronic states, 4 runs (70 to 78 atoms): 23 to 1,548 s each on 16 vCPUs (AMD EPYC, Intel Xeon).", "a search for a fragment's poses with the learned potential PET-MAD (72 atoms): 374 s on 16 vCPUs (AMD EPYC).", "a search for a step's saddles with the learned potential PET-MAD, 2 runs (72 to 78 atoms): 575 to 980 s each on 16 vCPUs (AMD EPYC).", "a search for a fragment's poses among spectators with the learned potential PET-MAD (78 atoms): 529 s on 16 vCPUs (Intel Xeon).", "rev-vdW-DF2 search for a saddle and its ends in our DFT code, with the learned potential PET-MAD choosing the steps (78 atoms): 1,346 s on 16 vCPUs (Intel Xeon).", "r²SCAN+rVV10 single point on a slab in our DFT code, with a search for lower electronic states, 2 runs (70 to 78 atoms): 138 to 210 s each on 16 vCPUs (AMD EPYC, Intel Xeon).", "optB88-vdW single point on a slab in our DFT code, with a search for lower electronic states, 2 runs (70 to 78 atoms): 42 to 52 s each on 16 vCPUs (AMD EPYC).", "RPBE single point on a slab in our DFT code, with a search for lower electronic states, 2 runs (70 to 78 atoms): 34 to 166 s each on 16 vCPUs (AMD EPYC, Intel Xeon).", "rev-vdW-DF2 force constants of an adsorbate by finite differences in our DFT code, 2 runs (78 atoms): 460 to 798 s each on 16 vCPUs (AMD EPYC, Intel Xeon)."]}